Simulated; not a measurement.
{"formula": "LiAcPt2Si2", "space_group": "P-3m1", "property": "Bader charges", "method": {"name": "r²SCAN, with Bader's analysis of the density", "program": "our DFT code", "known_error": "In our tests on over 100 crystals, our DFT code's and VASP's mean charges of an element differed by 0.01 e in the median, and by about 0.3 e at most, in perchlorates, where our DFT code's match a calculation with all the electrons."}, "notes": ["A Bader charge is not an oxidation state: in a salt it's usually smaller, and in an alloy it also counts how the atoms share the space.", "Our own script averages the atoms' charges, and gives any maximum of the density on a bond between two like atoms of a non-metal or metalloid to those atoms.", "Electrons between the atoms, as in an electride, count as an atom's unless the density has a maximum there.", "The values leave out spin–orbit coupling."], "values": {"mean_charges_e": {"Li": 0.85, "Ac": 1.71, "Pt": -1.6, "Si": 0.32}, "mean_basin_volumes_Å3": {"Li": 3.0, "Ac": 25.5, "Pt": 25.4, "Si": 16.3}}, "structure": {"cell": {"a": 4.237, "c": 7.204}, "sites": [["Li", "1a", 0, 0, 0], ["Ac", "1b", 0, 0, 0.5], ["Pt", "2d", "1/3", "2/3", 0.1389], ["Si", "2d", "1/3", "2/3", 0.8]], "relaxed_in": "r²SCAN", "starting_structure": "a calculated one from the Alexandria database"}, "ground_state": {"method": "r²SCAN", "program": "our DFT code", "energy_above_hull_meV_per_atom": 0, "magnetic_order": "none"}, "run_times": {"this_property": ["Our DFT code, r²SCAN single point with Bader charges (6 atoms, 972 k-points): 27 s on 4 vCPUs (Intel Xeon)."]}}